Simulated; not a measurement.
{"formula": "C6H18MnN4Se3Sn", "space_group": "P-1", "property": "surface energy and band edges", "of": {"face": "(0 0 1)", "termination": "H, with 2 H at 0.46 Å beneath it as cut"}, "method": {"name": "r²SCAN+rVV10 on a slab, with HSE06 for the band edges that are marked so", "program": "dft", "known_error": "Magnets with a gap are untested, and on ten faces of other crystals ionisation energies were on average 0.8 eV too low in r²SCAN and 0.4 eV off in HSE06, and up to 1.7 and 1.1 too low."}, "notes": ["The slab was started in the crystal's magnetic order, and no other was tried at the face.", "Layers, chains or molecules can stay where the learned potential left them, with forces under the limit, so the outer atoms' moves are unsure.", "The moments are sizes, for each element's outermost atoms, however deep those lie. Each is within a sphere whose radius is about 0.4 of its atom's shortest bond, so a change in that bond at the face changes the value by that alone.", "The cut isn't flat, but goes round some atoms.", "The cut breaks no bond between nearest neighbours.", "The slab's atoms weren't shaken in DFT, so any distortion that orders the orbitals at the face may have been missed. In our tests with a U on six faces whose ions have a choice of orbitals, shaking lowered two surface energies, by 12 and 23%.", "The slab is bare and stoichiometric. A learned potential (PET-OMat) chose its cut and starting positions, from which r²SCAN+rVV10 relaxed it, with its middle held. A reconstruction may have been missed.", "The values leave out spin–orbit coupling.", "The remaining notes are on the crystal's structure and ground state.", "Without a U, the gap in r²SCAN+rVV10 of a compound with moments on an open d shell can be several times too narrow.", "r²SCAN+rVV10 can choose the wrong magnetic order, or give one to a crystal that really has none."], "values": {"surface_energy_J_per_m2": 0.11, "ionisation_energy_eV": 3.75, "electron_affinity_eV": 2.24, "ionisation_energy_hse06_eV": 4.44, "electron_affinity_hse06_eV": 1.93, "gap_at_face_eV": 1.5, "tensile_surface_stress_averaged_over_directions_N_per_m": 0.0, "outer_atoms_move_out_from_slab_middle_A": {"H": 0.01}, "moment_within_spheres_of_topmost_atoms_μB": {"Mn": 4.16}, "their_moment_within_spheres_in_the_crystal_μB": {"Mn": 4.16}}, "structure": {"cell": {"a": 7.692, "b": 8.119, "c": 12.379, "alpha": 96.93, "beta": 105.54, "gamma": 107.49}, "sites": [["N", "2i", 0.0369, 0.1814, 0.2324], ["N", "2i", 0.2268, 0.8294, 0.643], ["N", "2i", 0.3333, 0.642, 0.8125], ["N", "2i", 0.3437, 0.1568, 0.795], ["H", "2i", 0.0206, 0.2481, 0.5054], ["H", "2i", 0.0249, 0.9518, 0.5899], ["H", "2i", 0.0665, 0.0666, 0.2277], ["H", "2i", 0.108, 0.2539, 0.1854], ["H", "2i", 0.1116, 0.4125, 0.3546], ["H", "2i", 0.1196, 0.554, 0.5923], ["H", "2i", 0.2107, 0.5339, 0.7957], ["H", "2i", 0.2531, 0.2815, 0.3984], ["H", "2i", 0.2302, 0.1989, 0.7941], ["H", "2i", 0.2557, 0.1908, 0.6264], ["H", "2i", 0.3013, 0.6569, 0.5349], ["H", "2i", 0.3519, 0.9724, 0.5333], ["H", "2i", 0.418, 0.5064, 0.6876], ["H", "2i", 0.4316, 0.6296, 0.8818], ["H", "2i", 0.4606, 0.2462, 0.8577], ["H", "2i", 0.4572, 0.2632, 0.2644], ["H", "2i", 0.5075, 0.2575, 0.6877], ["H", "2i", 0.5133, 0.9691, 0.6645], ["Mn", "2i", 0.2844, 0.896, 0.8439], ["Sn", "2i", 0.0999, 0.7088, 0.0974], ["C", "2i", 0.0283, 0.8177, 0.5859], ["C", "2i", 0.1068, 0.2762, 0.3532], ["C", "2i", 0.2569, 0.6619, 0.6122], ["C", "2i", 0.3712, 0.1567, 0.6809], ["C", "2i", 0.3723, 0.9789, 0.6254], ["C", "2i", 0.4013, 0.6335, 0.7121], ["Se", "2i", 0.0814, 0.7542, 0.2939], ["Se", "2i", 0.2349, 0.4567, 0.0574], ["Se", "2i", 0.2905, 0.9867, 0.0537]], "relaxed_in": "r²SCAN+rVV10", "starting_structure": "a measured one from the Crystallography Open Database", "slab": {"atoms": 132, "thickness_A": 23.3, "surface_cell": {"a": 7.69, "b": 8.12, "gamma": 107.5}}}, "ground_state": {"method": "r²SCAN+rVV10", "program": "dft", "energy_above_hull_meV_per_atom": 74, "magnetic_order": "antiferromagnetic"}, "run_times": {"this_property": ["The learned potential PET-OMat, first guess at the structure, which DFT may not use (66 atoms): 21 s on 4 vCPUs (Intel Xeon).", "The learned potential PET-OMat, screening and relaxations of candidate slabs, 6 runs: from 8 s (at most 96 atoms) to 24 min (at most 200 atoms, 12 faces) on 16 vCPUs, summing to 45 min.", "r²SCAN+rVV10 relaxation in a fixed cell, 5 runs (spin-polarised, cell with vacuum): from 47 s (66 atoms, 6 k-points, 6 steps) to 10 min (198 atoms, 4 k-points, 19 steps) on 16 vCPUs (AMD EPYC), summing to 19 min.", "r²SCAN+rVV10 single point, 9 runs (spin-polarised): from 20 s (66 atoms, 4 k-points, cell with vacuum) to 2.6 min (198 atoms, 6 k-points, cell with vacuum) on 16 vCPUs (AMD EPYC), summing to 7.4 min.", "r²SCAN+rVV10 single point with band energies, 3 runs (spin-polarised): from 26 s (66 atoms, 18 k-points, bands at 1 k-point) to 6.4 min (198 atoms, 6 k-points, bands at 17 k-points, cell with vacuum) on 16 vCPUs (AMD EPYC), summing to 8.9 min.", "HSE06 single point with band energies (66 atoms, 18 k-points, bands at 2 k-points, spin-polarised): 2.4 min on 32 vCPUs (Intel Xeon).", "HSE06 single point (66 atoms, 4 k-points, spin-polarised, cell with vacuum): 59 s on 16 vCPUs (AMD EPYC).", "Together these used 23 vCPU-hours.", "These runs were for 3 cuts of its faces together."]}}